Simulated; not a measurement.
{"formula": "BaPuS3", "space_group": "Pnma", "property": "orbital make-up of the electronic states", "method": {"name": "r²SCAN+rVV10, with Löwdin's projections of the states", "program": "our DFT code", "known_error": "In our tests on 61 crystals, our DFT code and VASP agreed within 0.05 eV on a centre and 1 point on a share nine times in ten, but another choice of orbitals often changes a share by 10 to 60% of itself, and typically moves a centre by 0.1 eV, or by 0.3 for an early metal's d and 0.7 for a metal's p."}, "notes": ["Our DFT code projects the states on free atoms' orbitals, made orthogonal by Löwdin's method, and our own script averages over energy, so counts and shares are approximate.", "A shell's centre is the mean energy of the middle 80% of its filled states, over all its element's atoms, and its marks are the means around their 10% and 90% points. Its count includes its share of the bonds, so a formally empty shell has one too.", "Energies are from the valence-band top, and states are counted down to −12 eV, or −17 for Ba 5p, Pu 6d and S 3p. A shell may have gaps between its marks, so its centre is a mean and needn't be a level. Weight in a distant band can pull a mark far out, and the centre too.", "In reality the 5f states of Pu are much changed by spin–orbit coupling and by correlation, which are left out, so their figures are only a rough guide.", "The shares of the highest filled and the lowest empty state are means over any states that are degenerate with them. Those within 0.3 eV can differ, since a flatter band nearby can outweigh that state.", "The rest of the states lies in shells that aren't named, such as most elements' outer s, or in no orbital, as between the atoms. Most metals' empty p shells aren't projected on, so their neighbours' counts and shares take in part of that weight.", "The empty d shell of Ba is projected on for the shares, and not for the counts.", "The d shells of Ba and Pu are wide enough to take in part of the neighbours' states, so their weight in the filled states can be too high.", "These states are calculated without spin–orbit coupling, which would split Ba 5p.", "The remaining notes are on the crystal's structure and ground state.", "A partly filled 5f shell has several states in r²SCAN, and a calculation can end in one that is up to 0.1 eV per atom above the lowest, with another gap and another ranking of the magnetic orders.", "r²SCAN puts the filled 5f levels of plutonium too high and the empty ones too low, so the real gap may be much wider than r²SCAN's.", "r²SCAN+rVV10 can choose the wrong magnetic order, or give one to a crystal that really has none."], "caution": "The crystal's structure or ground state is in some doubt; see the notes after the results.", "values": {"filled_shells": {"Ba 5p": {"electrons_per_atom": 6.0, "centre_eV": -12.23, "lower_mark_eV": -12.8, "upper_mark_eV": -11.1}, "Pu 6d": {"electrons_per_atom": 2.5, "centre_eV": null, "lower_mark_eV": null, "upper_mark_eV": -1.7}, "Pu 5f": {"electrons_per_atom": 5.1, "centre_eV": -1.38, "lower_mark_eV": -2.4, "upper_mark_eV": -0.4}, "S 3p": {"electrons_per_atom": 4.7, "centre_eV": -1.96, "lower_mark_eV": -3.2, "upper_mark_eV": -0.8}}, "shares_within_0.3_eV_of_the_valence_band_top_percent": {"Pu 5f": 60, "S 3p": 35, "Pu 6d": 1, "Ba 5d": 1, "the rest": 2}, "shares_within_0.3_eV_of_the_conduction_band_bottom_percent": {"Pu 5f": 87, "S 3p": 9, "Pu 6d": 2, "Ba 5d": 1, "the rest": 2}, "shares_of_the_highest_filled_state_percent": {"Pu 5f": 75, "S 3p": 23, "the rest": 1}, "shares_of_the_lowest_empty_state_percent": {"Pu 5f": 93, "Ba 5d": 3, "S 3p": 2, "the rest": 1}, "other_spins_edge_below_the_valence_band_top_eV": 0.64, "other_spins_edge_above_the_conduction_band_bottom_eV": 1.19, "top_and_bottom_have_opposite_spins": false}, "structure": {"cell": {"a": 7.494, "b": 10.299, "c": 7.119}, "sites": [["Ba", "4c", 0.0629, 0.25, 0.4827], ["Pu", "4a", 0, 0, 0], ["S", "4c", 0.476, 0.25, 0.5851], ["S", "8d", 0.2013, 0.5435, 0.699]], "relaxed_in": "r²SCAN+rVV10", "starting_structure": "a calculated one from the Alexandria database"}, "ground_state": {"method": "r²SCAN+rVV10", "program": "our DFT code", "energy_above_hull_meV_per_atom": 0, "magnetic_order": "ferromagnetic"}, "notes_on_the_results": {"notes": ["Part of Pu 6d lies far down, among the s bands, which pull its lower mark down to −12.1 eV, and can pull its centre too, which comes out at −4.60 eV, so neither is given as a value.", "The highest energy at which Ba 5p holds most of the states is −12.02 eV, with no empty range between that and the next filled states.", "The remaining notes are on the crystal's structure and ground state.", "The ground state's moments on plutonium are the spins alone, without the orbital moments that spin–orbit coupling brings. The real moments on plutonium, and their order, may be quite different, or they may vanish."]}, "run_times": {"this_property": ["Our DFT code, r²SCAN+rVV10 single point with density of states, 2 runs (20 atoms, 48 k-points, 384-point k-mesh for the density of states, spin-polarised): 4.2 to 4.3 min each on 16 vCPUs (Intel Xeon).", "Of these, the runs added for the analysis of the shells (methods run: r²SCAN+rVV10) used 68 vCPU-minutes.", "Of these, the runs added for the analysis of the band edges (methods run: r²SCAN+rVV10) used 68 vCPU-minutes.", "A calculation may also rest on runs that weren't added for it."]}}